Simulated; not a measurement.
{"formula": "IrInGa", "space_group": "Pnma", "property": "orbital make-up of the electronic states", "method": {"name": "r²SCAN, with Löwdin's projections of the states", "program": "our DFT code", "known_error": "In our tests on 61 crystals, our DFT code and VASP agreed within 0.05 eV on a centre and 1 point on a share nine times in ten, but another choice of orbitals often changes a share by 10 to 60% of itself, and typically moves a centre by 0.1 eV, or by 0.3 for an early metal's d and 0.7 for a metal's p."}, "notes": ["Our DFT code projects the states on free atoms' orbitals, made orthogonal by Löwdin's method, and our own script averages over energy, so counts and shares are approximate.", "A shell's centre is the mean energy of the middle 80% of its filled states, over all its element's atoms, and its marks are the means around their 10% and 90% points. Its count includes its share of the bonds, so a formally empty shell has one too.", "Energies are from the Fermi level, and states are counted down to −12 eV, or −17 for In 5s, In 5p, Ga 4s and Ga 4p. A shell may have gaps between its marks, so its centre is a mean and needn't be a level. Weight in a distant band can pull a mark far out, and the centre too.", "Densities of states are of both spins, and are converged to about 5%, except beside narrow peaks and in dips. Those at the Fermi level are averaged over about 0.1 eV, so beside a steep edge they take in its tail.", "The rest of the states lies in shells that aren't named, such as most elements' outer s, or in no orbital, as between the atoms. Most metals' empty p shells aren't projected on, so their neighbours' counts and shares take in part of that weight.", "These states are calculated without spin–orbit coupling, which would split In 5p and Ir 5d."], "values": {"filled_shells": {"Ir 5d": {"electrons_per_atom": 8.1, "centre_eV": -2.77, "lower_mark_eV": -4.9, "upper_mark_eV": -1.3}, "In 5s": {"electrons_per_atom": 1.0, "centre_eV": -5.93, "lower_mark_eV": -9.4, "upper_mark_eV": -1.9}, "In 5p": {"electrons_per_atom": 1.9, "centre_eV": -4.05, "lower_mark_eV": -8.9, "upper_mark_eV": -0.8}, "Ga 4s": {"electrons_per_atom": 1.0, "centre_eV": -7.02, "lower_mark_eV": -10.2, "upper_mark_eV": -2.8}, "Ga 4p": {"electrons_per_atom": 2.1, "centre_eV": -4.26, "lower_mark_eV": -8.5, "upper_mark_eV": -0.9}}, "states_at_the_fermi_level_per_eV_per_atom": 0.28, "mean_states_per_eV_per_atom_in_ranges_from_the_fermi_level": {"−1.5 to 0 eV": 0.43, "−0.3 to 0 eV": 0.32, "0 to 0.3 eV": 0.28, "0 to 1.5 eV": 0.28}, "shares_at_the_fermi_level_percent": {"Ir 5d": 37, "In 5p": 24, "Ga 4p": 22, "In 5s": 6, "Ga 4s": 3, "the rest": 7}, "states_at_the_fermi_level_per_eV_per_atom_of_its_element": {"Ir 5d": 0.31, "In 5s": 0.054, "In 5p": 0.2, "Ga 4s": 0.029, "Ga 4p": 0.19}}, "structure": {"cell": {"a": 6.352, "b": 3.9, "c": 8.29}, "sites": [["Ir", "4c", 0.2349, 0.25, 0.1502], ["In", "4c", 0.45, 0.25, 0.846], ["Ga", "4c", 0.3619, 0.25, 0.4541]], "relaxed_in": "r²SCAN", "starting_structure": "a calculated one from the Alexandria database"}, "ground_state": {"method": "r²SCAN", "program": "our DFT code", "energy_above_hull_meV_per_atom": 3, "magnetic_order": "none"}, "notes_on_the_results": {"notes": ["Within 1.5 eV of the Fermi level the density of states, per eV and atom and averaged over about 0.1 eV, is highest (0.56) at the lower end of that range. Within 1.5 eV of the Fermi level it is lowest (0.26) at +0.40 eV."]}, "run_times": {"this_property": ["Our DFT code, r²SCAN single point with density of states (12 atoms, 270 k-points, 1,496-point k-mesh for the density of states): 34 s on 16 vCPUs (AMD EPYC)."]}}